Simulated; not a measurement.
{"material": "AgTaO₃/Ba₀.₅Sr₀.₅GeO₃ on AgTa₀.₂₅Sb₀.₇₅O₃(001)", "family": "junctions of perovskite oxides", "design": {"substrate": "AgTa0.25Sb0.75O3", "face": "001", "first": "AgTaO3", "second": "Ba0.5Sr0.5GeO3"}, "junction": "AgTaO₃/Ba₀.₅Sr₀.₅GeO₃ on AgTa₀.₂₅Sb₀.₇₅O₃(001)", "structure": "perovskite", "substrate": "AgTa₀.₂₅Sb₀.₇₅O₃", "face": "(001)", "method": {"program": "dft", "version": "0.2.0 for most permittivities and relaxations of superlattices", "settings": "PAW at 520 eV. Each layer is relaxed in r²SCAN as a strained bulk crystal. Its band edges are those of a dielectric-dependent hybrid, which is PBE0 with its share of exact exchange set once to the inverse of the layer's electronic permittivity in r²SCAN. r²SCAN adds the shifts from a finer k-mesh and from spin–orbit coupling. The potentials at the atoms of an r²SCAN superlattice line up the two layers, whose middles are held while the interfaces relax, and the barriers are the mean of its two interfaces'."}, "check_against_measurements": {"summary": "The barrier for holes was compared with five measured junctions (Schafranek et al., 2011; Treske et al., 2015; Baniecki et al., 2017; Kim et al., 2019; Hoffmann et al., 2026), which are too few for a verdict. Two of the five are photoemission values that their authors think 0.3 and 0.4 eV too small, and two more junctions were left out since laboratories disagree. Its mean error was 0.58 eV in a value, more than the measured values' mean size of 0.34 eV, and 0.43 eV in a change between two junctions, which beats predicting no change (0.73 eV) only through one of the five. Two barriers calculated as 1.1 eV were measured as 0.16 and 0.30 eV, and one calculated as −0.54 eV as 0.15 eV. HSE06, which hadn't been chosen beforehand, did better on the same five, with 0.37 eV in a value and 0.16 eV in a change. The barrier for electrons did worse than predicting no change, with a mean error of 1.2 eV on six junctions, whose values were derived from valence offsets and gaps, or from tunnelling fits that their authors call underestimates (Kim et al., 2017 and 2019; Cho et al., 2021). Alloys and the gaps are unchecked.", "properties": {"barrier for holes": {"bar": "missed, with too few cases, an error in a change of 0.43 eV, against a bar of 0.35 and 0.73 for predicting no change, and an error in a value of 0.58 eV, against a bar of 0.17", "least_change_taken_as_resolved": "0.75 eV"}}, "failed": {"barrier for electrons": "an error in a change of 0.83 eV, against a bar of 0.13 and 0.27 for predicting no change"}}, "warnings": "An alloy is one small ordered cell, the interfaces are undoped, and the atoms don't vibrate. Whether a layer could be grown, or would relax its strain, separate or take another structure, is untested. Each bulk layer keeps a centre of inversion, so a ferroelectric is calculated unpolarised. The superlattice's free planes can polarise. In five junctions with a titanate, barring their moves in the plane changed the r²SCAN line-up by up to 0.05 eV. Relaxed in the DFT code's r²SCAN, eleven alloys' lattice constants lay from 0.1% below to 0.8% above the interpolated ones, so an alloy's strains can be out by that much. Two B cations in equal amounts are in rock-salt order, whose gap may be far from a random alloy's. The layers share an AO plane at one interface and a BO₂ plane at the other, and the barriers are the mean of the two. Those planes leave no charge even where the cations' valences differ, so any electron gas is left out.", "definitions": "The barrier for electrons is the second layer's conduction edge less the first's, and that for holes is the first's valence edge less the second's. Of the four methods, the last is the result, and the only one that the check against measurements speaks of. The substrate only sets the lattice in the plane. Strain is positive under tension, against a lattice that in an alloy is interpolated linearly between calculated ones.", "barriers_from_the_first_layer_into_the_second_eV": {"r²SCAN": {"electrons": -2.06, "holes": -0.018}, "HSE06": {"electrons": -2.18, "holes": 0.019}, "dielectric-dependent hybrid": {"electrons": -2.184, "holes": 0.167}, "that hybrid with spin–orbit coupling": {"electrons": -2.165, "holes": 0.269}}, "calculated_alignment": "staggered (type II)", "layers": [{"material": "AgTaO₃", "is_an_ordered_model_of_an_alloy": false, "strains_along_the_cell_vectors_in_the_plane_percent": [-0.45, -0.45], "principal_strains_in_the_plane_percent": [-0.45, -0.45], "strain_along_the_growth_percent": 0.37, "mean_bonds_A": {"Ta–O": 1.987}, "mean_B_O_B_angles_degrees": {"in the plane": 160.0, "across the plane": 163.5}, "electronic_permittivity_r2scan": 5.94, "share_of_exact_exchange": 0.168, "orbitals_of_the_edges_r2scan": {"valence": {"O 2p": 0.431, "Ag 4d": 0.563}, "conduction": {"Ta 5d": 1.0}}, "gap_eV": {"r²SCAN": 2.305, "HSE06": 3.408, "dielectric-dependent hybrid": 3.412, "that hybrid with spin–orbit coupling": 3.288}, "structure_before_relaxing_A": {"symbols": ["O", "O", "O", "O", "O", "O", "O", "O", "O", "O", "O", "O", "Ta", "Ta", "Ta", "Ta", "Ag", "Ag", "Ag", "Ag"], "cell": [[5.529, 0.0, 0.0], [0.0, 5.529, 0.0], [0.0, 0.0, 7.875288]], "positions": [[1.244025, 1.520475, -0.196896], [4.008525, 1.244025, 0.196896], [1.520475, 4.284975, -0.196896], [4.284975, 4.008525, 0.196896], [0.276431, 0.0, 1.968822], [2.488069, 2.7645, 1.968822], [1.520475, 1.244025, 4.13454], [4.284975, 1.520475, 3.740748], [1.244025, 4.008525, 4.13454], [4.008525, 4.284975, 3.740748], [-0.276431, 0.0, 5.906466], [3.040931, 2.7645, 5.906466], [0.0, 0.0, 0.0], [2.7645, 2.7645, 0.0], [0.0, 0.0, 3.937644], [2.7645, 2.7645, 3.937644], [2.7645, 0.0, 1.968822], [0.0, 2.7645, 1.968822], [2.7645, 0.0, 5.906466], [0.0, 2.7645, 5.906466]]}, "structure_after_relaxing_A": {"symbols": ["O", "O", "O", "O", "O", "O", "O", "O", "O", "O", "O", "O", "Ta", "Ta", "Ta", "Ta", "Ag", "Ag", "Ag", "Ag"], "cell": [[5.529, 0.0, 0.0], [0.0, 5.529, 0.0], [0.0, 0.137602, 7.883313]], "positions": [[1.185168, 1.715614, 7.679877], [3.949668, 1.186488, 0.203436], [1.579332, 4.480114, 7.679877], [4.343832, 3.950988, 0.203436], [0.285877, 0.034401, 1.970828], [2.478623, 2.798901, 1.970828], [1.579332, 1.255289, 4.145092], [4.343832, 1.646813, 3.738221], [1.185168, 4.019789, 4.145092], [3.949668, 4.411313, 3.738221], [5.243123, 0.103202, 5.912485], [3.050377, 2.867702, 5.912485], [0.0, -0.0, -0.0], [2.7645, 2.7645, 0.0], [0.0, 0.068801, 3.941656], [2.7645, 2.833301, 3.941656], [2.752752, 0.034401, 1.970828], [0.011748, 2.798901, 1.970828], [2.776248, 0.103202, 5.912485], [-0.011748, 2.867702, 5.912485]]}}, {"material": "Ba₀.₅Sr₀.₅GeO₃", "is_an_ordered_model_of_an_alloy": true, "strains_along_the_cell_vectors_in_the_plane_percent": [1.26, 1.26], "principal_strains_in_the_plane_percent": [1.26, 1.26], "strain_along_the_growth_percent": -1.19, "mean_bonds_A": {"Ge–O": 1.939}, "mean_B_O_B_angles_degrees": {"in the plane": 177.1, "across the plane": 179.8}, "electronic_permittivity_r2scan": 5.14, "share_of_exact_exchange": 0.194, "orbitals_of_the_edges_r2scan": {"valence": {"O 2p": 0.999}, "conduction": {"O 2s": 0.238, "O 2p": 0.008, "Ge 4s": 0.749}}, "gap_eV": {"r²SCAN": 0.228, "HSE06": 1.247, "dielectric-dependent hybrid": 1.394, "that hybrid with spin–orbit coupling": 1.391}, "structure_before_relaxing_A": {"symbols": ["O", "O", "O", "O", "O", "O", "O", "O", "O", "O", "O", "O", "Ge", "Ge", "Ge", "Ge", "Ba", "Sr", "Ba", "Sr"], "cell": [[5.529, 0.0, 0.0], [0.0, 5.529, 0.0], [0.0, 0.0, 7.663042]], "positions": [[1.244025, 1.520475, -0.191591], [4.008525, 1.244025, 0.191591], [1.520475, 4.284975, -0.191591], [4.284975, 4.008525, 0.191591], [0.276428, 0.0, 1.91576], [2.488072, 2.7645, 1.91576], [1.244025, 1.520475, 4.023112], [4.008525, 1.244025, 3.63993], [1.520475, 4.284975, 4.023112], [4.284975, 4.008525, 3.63993], [-0.276428, 0.0, 5.747281], [3.040928, 2.7645, 5.747281], [0.0, 0.0, 0.0], [2.7645, 2.7645, 0.0], [0.0, 0.0, 3.831521], [2.7645, 2.7645, 3.831521], [2.7645, 0.0, 1.91576], [0.0, 2.7645, 1.91576], [2.7645, 0.0, 5.747281], [0.0, 2.7645, 5.747281]]}, "structure_after_relaxing_A": {"symbols": ["O", "O", "O", "O", "O", "O", "O", "O", "O", "O", "O", "O", "Ge", "Ge", "Ge", "Ge", "Ba", "Sr", "Ba", "Sr"], "cell": [[5.529, 0.0, 0.0], [0.0, 5.529, 0.0], [0.0, 0.0, 7.629308]], "positions": [[1.347544, 1.416956, 7.627624], [4.181905, 1.417366, 0.002448], [1.347095, 4.111634, 7.626861], [4.181456, 4.112044, 0.001685], [0.002477, -0.000654, 1.907327], [2.760662, 2.764963, 1.907327], [1.347544, 1.416956, 3.816339], [4.181905, 1.417366, 3.812207], [1.347095, 4.111634, 3.817102], [4.181456, 4.112044, 3.81297], [5.526523, 0.000654, 5.721981], [2.768338, 2.764037, 5.721981], [0.0, -0.0, 0.0], [2.7645, 2.7645, 0.0], [0.0, -0.0, 3.814654], [2.7645, 2.7645, 3.814654], [2.76446, 0.000128, 1.907327], [0.000469, 2.76457, 1.907327], [2.76454, -0.000128, 5.721981], [-0.000469, 2.76443, 5.721981]]}}], "superlattice": {"thicknesses_A": {"AgTaO₃": 21.7, "Ba₀.₅Sr₀.₅GeO₃": 24.8}, "atoms_held": [1, 3, 6, 8, 11, 14, 17, 20, 23, 26, 29, 31, 34, 36, 39, 42, 45, 48, 51, 53, 56, 59, 63, 66, 70, 73, 76, 79, 82, 85, 89, 92, 95, 98, 102, 105, 108, 111, 115, 118], "structure_before_relaxing_A": {"symbols": ["O", "O", "O", "O", "O", "O", "O", "O", "O", "O", "O", "O", "O", "O", "O", "O", "O", "O", "O", "O", "O", "O", "O", "O", "O", "O", "O", "O", "O", "O", "O", "O", "O", "Ta", "Ta", "Ta", "Ta", "Ta", "Ta", "Ta", "Ta", "Ta", "Ta", "Ta", "Ag", "Ag", "Ag", "Ag", "Ag", "Ag", "Ag", "Ag", "Ag", "Ag", "Ag", "O", "O", "O", "O", "O", "O", "O", "O", "O", "O", "O", "O", "O", "O", "O", "O", "O", "O", "O", "O", "O", "O", "O", "O", "O", "O", "O", "O", "O", "O", "O", "O", "O", "O", "O", "O", "O", "O", "O", "Ge", "Ge", "Ge", "Ge", "Ge", "Ge", "Ge", "Ge", "Ge", "Ge", "Ge", "Ge", "Ge", "Ba", "Ba", "Ba", "Sr", "Sr", "Sr", "Ba", "Ba", "Ba", "Ba", "Sr", "Sr", "Sr"], "cell": [[5.529, 0.0, 0.0], [0.0, 5.529, 0.0], [0.0, 0.378406, 46.474362]], "positions": [[1.185168, 1.956417, 46.270926], [1.185168, 1.715614, 7.679877], [1.185168, 1.853216, 15.56319], [3.949668, 1.32409, 8.086749], [3.949668, 1.461692, 15.970062], [1.579332, 4.720917, 46.270926], [1.579332, 4.480114, 7.679877], [1.579332, 4.617716, 15.56319], [4.343832, 4.08859, 8.086749], [4.343832, 4.226192, 15.970062], [0.285877, 0.034401, 1.970828], [0.285877, 0.172003, 9.854141], [0.285877, 0.309605, 17.737454], [2.478623, 2.798901, 1.970828], [2.478623, 2.936503, 9.854141], [2.478623, 3.074105, 17.737454], [1.579332, 1.255289, 4.145092], [1.579332, 1.392891, 12.028405], [1.579332, 1.530493, 19.911718], [4.343832, 1.646813, 3.738221], [4.343832, 1.784415, 11.621534], [4.343832, 1.922017, 19.504847], [1.185168, 4.019789, 4.145092], [1.185168, 4.157391, 12.028405], [1.185168, 4.294993, 19.911718], [3.949668, 4.411313, 3.738221], [3.949668, 4.548915, 11.621534], [3.949668, 4.686517, 19.504847], [5.243123, 0.103202, 5.912485], [5.243123, 0.240804, 13.795798], [3.050377, 2.867702, 5.912485], [3.050377, 3.005304, 13.795798], [3.050377, 3.142906, 21.679111], [-0.0, -0.0, 0.0], [-0.0, 0.137602, 7.883313], [-0.0, 0.275204, 15.766626], [2.7645, 2.902102, 7.883313], [2.7645, 3.039704, 15.766626], [-0.0, 0.068801, 3.941656], [-0.0, 0.206403, 11.824969], [-0.0, 0.344005, 19.708282], [2.7645, 2.833301, 3.941656], [2.7645, 2.970903, 11.824969], [2.7645, 3.108505, 19.708282], [2.752752, 0.034401, 1.970828], [2.752752, 0.172003, 9.854141], [2.752752, 0.309605, 17.737454], [0.011748, 2.798901, 1.970828], [0.011748, 2.936503, 9.854141], [0.011748, 3.074105, 17.737454], [2.776248, 0.103202, 5.912485], [2.776248, 0.240804, 13.795798], [5.517252, 2.867702, 5.912485], [5.517252, 3.005304, 13.795798], [5.517252, 3.142906, 21.679111], [1.347544, 1.795362, 23.584754], [1.347544, 1.795361, 31.214062], [1.347544, 1.795362, 38.84337], [4.181905, 1.795771, 23.588886], [4.181905, 1.795771, 31.218194], [4.181905, 1.795771, 38.847502], [4.181905, 1.417366, 0.002448], [1.347095, 4.49004, 23.583991], [1.347095, 4.49004, 31.213299], [1.347095, 4.49004, 38.842607], [4.181456, 4.49045, 23.588123], [4.181456, 4.49045, 31.217431], [4.181456, 4.49045, 38.846739], [4.181456, 4.112044, 0.001685], [0.002477, 0.377752, 25.493765], [0.002477, 0.377752, 33.123073], [0.002477, 0.377752, 40.752381], [2.760662, 3.143368, 25.493765], [2.760662, 3.143368, 33.123073], [2.760662, 3.143368, 40.752381], [1.347544, 1.795362, 27.402777], [1.347544, 1.795362, 35.032085], [1.347544, 1.795362, 42.661393], [4.181905, 1.795771, 27.398645], [4.181905, 1.795771, 35.027953], [4.181905, 1.795771, 42.657261], [1.347095, 4.49004, 27.40354], [1.347095, 4.49004, 35.032848], [1.347095, 4.49004, 42.662156], [4.181456, 4.49045, 27.399408], [4.181456, 4.49045, 35.028716], [4.181456, 4.49045, 42.658024], [5.526523, 0.37906, 21.679111], [5.526523, 0.37906, 29.308419], [5.526523, 0.37906, 36.937727], [5.526523, 0.37906, 44.567035], [2.768338, 3.142442, 29.308419], [2.768338, 3.142442, 36.937727], [2.768338, 3.142442, 44.567035], [-0.0, 0.378406, 23.586438], [-0.0, 0.378406, 31.215746], [-0.0, 0.378406, 38.845054], [2.7645, 3.142906, 23.586438], [2.7645, 3.142905, 31.215746], [2.7645, 3.142905, 38.845054], [2.7645, 2.7645, -0.0], [-0.0, 0.378406, 27.401092], [-0.0, 0.378406, 35.0304], [-0.0, 0.378406, 42.659708], [2.7645, 3.142906, 27.401092], [2.7645, 3.142905, 35.0304], [2.7645, 3.142906, 42.659708], [2.76446, 0.378534, 25.493765], [2.76446, 0.378534, 33.123073], [2.76446, 0.378534, 40.752381], [0.000469, 3.142976, 25.493765], [0.000469, 3.142975, 33.123073], [0.000469, 3.142975, 40.752381], [2.76454, 0.378277, 21.679111], [2.76454, 0.378277, 29.308419], [2.76454, 0.378277, 36.937727], [2.76454, 0.378277, 44.567035], [5.528531, 3.142836, 29.308419], [5.528531, 3.142836, 36.937727], [5.528531, 3.142836, 44.567035]]}, "structure_after_relaxing_A": {"symbols": ["O", "O", "O", "O", "O", "O", "O", "O", "O", "O", "O", "O", "O", "O", "O", "O", "O", "O", "O", "O", "O", "O", "O", "O", "O", "O", "O", "O", "O", "O", "O", "O", "O", "Ta", "Ta", "Ta", "Ta", "Ta", "Ta", "Ta", "Ta", "Ta", "Ta", "Ta", "Ag", "Ag", "Ag", "Ag", "Ag", "Ag", "Ag", "Ag", "Ag", "Ag", "Ag", "O", "O", "O", "O", "O", "O", "O", "O", "O", "O", "O", "O", "O", "O", "O", "O", "O", "O", "O", "O", "O", "O", "O", "O", "O", "O", "O", "O", "O", "O", "O", "O", "O", "O", "O", "O", "O", "O", "O", "Ge", "Ge", "Ge", "Ge", "Ge", "Ge", "Ge", "Ge", "Ge", "Ge", "Ge", "Ge", "Ge", "Ba", "Ba", "Ba", "Sr", "Sr", "Sr", "Ba", "Ba", "Ba", "Ba", "Sr", "Sr", "Sr"], "cell": [[5.529, 0.0, 0.0], [0.0, 5.529, 0.0], [0.0, 0.378406, 46.474362]], "positions": [[1.369738, 1.819738, 46.404808], [1.185168, 1.715614, 7.679877], [1.17008, 1.871451, 15.600007], [3.949668, 1.32409, 8.086749], [3.927718, 1.443307, 15.953539], [1.373148, 4.490586, 46.408561], [1.579332, 4.480114, 7.679877], [1.594781, 4.636567, 15.572379], [4.343832, 4.08859, 8.086749], [4.373124, 4.200265, 15.934221], [0.189933, 0.012303, 2.012727], [0.285877, 0.172003, 9.854141], [0.203803, 0.297072, 17.73186], [2.585135, 2.764646, 1.940475], [2.478623, 2.936503, 9.854141], [2.553088, 3.135278, 17.7294], [1.596146, 1.228861, 4.111358], [1.579332, 1.392891, 12.028405], [1.559671, 1.554774, 19.725167], [4.378996, 1.667452, 3.784311], [4.343832, 1.784415, 11.621534], [4.303084, 1.894994, 19.618457], [1.160571, 3.990677, 4.104552], [1.185168, 4.157391, 12.028405], [1.200511, 4.321174, 19.858753], [3.916593, 4.445067, 3.772837], [3.949668, 4.548915, 11.621534], [3.947789, 4.695087, 19.588613], [5.241905, 0.087518, 5.930812], [5.243123, 0.240804, 13.795798], [3.020971, 2.861248, 5.904156], [3.050377, 3.005304, 13.795798], [2.85163, 3.111594, 21.690952], [0.004714, 0.01088, 0.115904], [0.0, 0.137602, 7.883313], [-0.000265, 0.260556, 15.758013], [2.7645, 2.902102, 7.883313], [2.772006, 3.029782, 15.760536], [0.0204, 0.081148, 4.000816], [0.0, 0.206403, 11.824969], [0.009005, 0.336514, 19.704181], [2.79129, 2.855485, 3.889218], [2.7645, 2.970903, 11.824969], [2.754862, 3.107833, 19.70365], [2.782908, 0.076543, 1.930862], [2.752752, 0.172003, 9.854141], [2.74589, 0.293758, 17.709676], [0.00284, 2.811162, 1.918774], [0.011748, 2.936503, 9.854141], [0.007552, 3.054286, 17.755554], [2.762937, 0.110309, 5.909736], [2.776248, 0.240804, 13.795798], [5.508428, 2.863789, 5.907074], [5.517252, 3.005304, 13.795798], [5.533786, 3.12196, 21.884787], [1.364931, 1.772458, 23.606339], [1.347544, 1.795361, 31.214062], [1.345827, 1.797654, 38.837566], [4.158719, 1.753048, 23.655331], [4.181905, 1.795771, 31.218194], [4.181102, 1.797927, 38.850037], [4.105857, 1.423291, 0.076918], [1.374816, 4.49657, 23.593998], [1.347095, 4.49004, 31.213299], [1.3457, 4.493839, 38.837801], [4.175939, 4.489919, 23.645479], [4.181456, 4.49045, 31.217431], [4.181155, 4.493694, 38.850233], [4.11189, 4.121645, 0.078151], [0.019271, 0.362804, 25.514676], [0.002477, 0.377752, 33.123073], [0.012379, 0.383122, 40.744007], [2.74269, 3.135764, 25.515134], [2.760662, 3.143368, 33.123073], [2.742929, 3.147719, 40.747381], [1.34774, 1.789134, 27.423929], [1.347544, 1.795362, 35.032085], [1.345953, 1.803575, 42.67452], [4.184956, 1.790291, 27.407338], [4.181905, 1.795771, 35.027953], [4.182566, 1.802705, 42.633594], [1.346048, 4.480757, 27.428825], [1.347095, 4.49004, 35.032848], [1.346792, 4.495031, 42.674613], [4.184009, 4.481973, 27.412017], [4.181456, 4.49045, 35.028716], [4.18223, 4.496424, 42.633465], [5.485801, 0.393754, 21.692902], [5.524412, 0.37698, 29.317829], [5.526523, 0.37906, 36.937727], [5.489394, 0.386281, 44.522933], [2.773889, 3.137723, 29.317684], [2.768338, 3.142442, 36.937727], [2.828618, 3.152229, 44.562318], [-0.003225, 0.368092, 23.613647], [0.0, 0.378406, 31.215746], [0.000563, 0.380683, 38.835712], [2.77876, 3.12409, 23.613789], [2.7645, 3.142905, 31.215746], [2.762455, 3.144981, 38.841847], [2.736933, 2.777259, 0.076478], [0.002921, 0.370954, 27.414592], [0.0, 0.378406, 35.0304], [-0.005992, 0.386069, 42.635186], [2.765355, 3.135412, 27.414452], [2.7645, 3.142905, 35.0304], [2.768313, 3.150898, 42.660747], [2.76482, 0.365903, 25.532814], [2.76446, 0.378534, 33.123073], [2.762663, 0.383331, 40.743363], [0.008339, 3.133432, 25.491044], [0.000469, 3.142975, 33.123073], [0.002159, 3.148063, 40.737537], [2.764472, 0.348384, 21.791876], [2.765737, 0.374702, 29.316032], [2.76454, 0.378277, 36.937727], [2.763025, 0.387575, 44.544215], [5.52862, 3.138778, 29.311137], [5.528531, 3.142836, 36.937727], [5.518122, 3.152388, 44.518925]]}}, "run_times": ["r²SCAN relaxation of a strained layer in the DFT code, 4 runs (20 atoms): 44 to 68 s each on 16 vCPUs (AMD EPYC, Intel Xeon).", "r²SCAN bands and permittivity of a strained layer in the DFT code, 2 runs (20 atoms): 78 to 218 s each on 16 vCPUs (AMD EPYC, Intel Xeon).", "r²SCAN, HSE06, dielectric-dependent hybrid and spin–orbit levels of a strained layer in the DFT code, 2 runs (20 atoms): 128 to 188 s each on 16 vCPUs (AMD EPYC, Intel Xeon).", "r²SCAN relaxation of the superlattice (120 atoms): 612 s on 16 vCPUs (Intel Xeon)."]}